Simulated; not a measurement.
{"formula": "SbP5O14", "space_group": "Pnma", "property": "point defect", "of": {"defect": "interstitial O"}, "method": {"name": "HSE06 supercell at one k-point, with the atoms held where r²SCAN left them after a search in PBEsol, and corrected for its size", "program": "VASP 6.6.1, with our DFT code for the band gap and the permittivities, and pydefect 0.10.1 for the correction"}, "notes": ["Charges from +2 to −2 were calculated, in a supercell of 80 atoms whose images lie 8.7 Å apart. There, at one mean-value k-point, away from Γ, VASP relaxed 16 defect structures with PBEsol, and then, with r²SCAN, the best at each charge that the defect held. A relaxation stops, often at its first step in the second functional, once it is predicted to gain under 4 meV more in the first or 8 meV in the second, and that gain is counted. One that runs out of steps may have up to 50 meV left. The size correction (after Kumagai and Oba) uses a static permittivity of 11 to 21 by axis.", "Only its likeliest places were calculated, so a lower one may have been missed. Only the nearest neighbours are listed, so longer bonds may be left out.", "The remaining notes are on the crystal's structure and ground state.", "The gap in r²SCAN is typically 20 to 30% too narrow, by our tests.", "With spin–orbit coupling a gap in r²SCAN is usually too narrow, so it needn't be nearer the real one than the gap without."], "caution": "Some of these results are doubtful; see the notes after them.", "values": {"host_band_gap_eV": 6.32, "stable_charges": [2, 0, -2], "transition_levels": [{"charges": "+2/0", "above_valence_band_eV": 1.33, "below_conduction_band_eV": 4.99}, {"charges": "0/-2", "above_valence_band_eV": 1.6, "below_conduction_band_eV": 4.72}]}, "structure": {"cell": {"a": 8.739, "b": 12.884, "c": 9.117}, "sites": [["Sb", "4c", 0.0207, 0.25, 0.083], ["P", "4c", 0.435, 0.25, 0.0056], ["P", "8d", 0.0029, 0.582, 0.2999], ["P", "8d", 0.248, 0.5652, 0.7721], ["O", "4c", 0.2768, 0.25, 0.9492], ["O", "4c", 0.4707, 0.25, 0.165], ["O", "8d", 0.0059, 0.6305, 0.156], ["O", "8d", 0.0296, 0.1536, 0.5641], ["O", "8d", 0.1248, 0.5026, 0.6755], ["O", "8d", 0.1511, 0.1161, 0.1617], ["O", "8d", 0.1559, 0.526, 0.3491], ["O", "8d", 0.1737, 0.6259, 0.8893]], "relaxed_in": "r²SCAN", "starting_structure": "a guess, made by putting other elements into another crystal's structure, and relaxing or resizing it with learned potentials"}, "ground_state": {"method": "r²SCAN", "program": "our DFT code", "energy_above_hull_meV_per_atom": 0, "magnetic_order": "none"}, "notes_on_the_results": {"notes": ["VASP then ran HSE06 on five of the defect's structures and on the perfect cell, with the atoms held. Those are the states that were stable in r²SCAN or might become so, and the hybrid hasn't tested any other charge. The valence-band top is the perfect cell's highest level, moved by r²SCAN's step from its k-point to the true top, and the gap of 6.3 eV is HSE06's by our DFT code. These values leave out spin–orbit coupling, which narrows the ground state's gap by 0.14 eV.", "As the Fermi level rises through the gap, the defect's charge goes from +2 to 0, then −2. (+2/0) lies 1.33 eV above the valence-band top and 4.99 eV below the conduction-band bottom. It takes more than one electron at once (negative U), and there the charge +1 lies 0.51 eV higher. (0/−2) lies 1.60 eV above the valence-band top and 4.72 eV below the conduction-band bottom. It takes more than one electron at once (negative U), and there the charge −1 lies 0.53 eV higher.", "Counting from the valence-band top, the study from r²SCAN's energies, in the same gap, has (+2/0) at 1.37 eV; (0/−2) at 1.54 eV.", "At a charge of −2, it has 1 P at 1.46 Å, and one P atom has moved 1.3 Å towards it. At a charge of 0, it has 1 O at 1.52 Å and 1 P at 1.79 Å. At a charge of +2, it has 1 O at 1.47 Å.", "At a charge of 0, HSE06 leaves a force of 1.2 eV/Å, net of any in the perfect cell, on an atom, so that state might gain up to some tenths of an eV by relaxing.", "HSE06 often makes so wide a gap too narrow, by a few tenths of an eV or, in the widest, by over 2 eV, so levels may lie further from one edge or both than is given, and one just inside the true gap may be missed.", "The remaining notes are on the crystal's structure and ground state.", "The ground state's band edges weren't searched for again with spin–orbit coupling, so its gap with that may be too wide."], "on_the_method": {"known_error": "This sort of defect wasn't checked systematically, but donors' levels deeper than 0.1 eV were 0.3 eV from measured ones on average, and anion vacancies' 0.5 eV."}}, "run_times": {"this_property": ["Our DFT code, r²SCAN single point (80 atoms, 12 k-points): 10 s on 16 vCPUs (AMD EPYC).", "Our DFT code, HSE06 single point with band energies (80 atoms, 4 k-points, bands at 2 k-points): 5.6 min on 32 vCPUs (Intel Xeon).", "Our DFT code, r²SCAN single point with band energies (80 atoms, 24 k-points, bands at 4 k-points): 55 s on 16 vCPUs (Intel Xeon).", "Our DFT code, r²SCAN DFPT Γ-point phonons, permittivity and Born charges with their ground state (80 atoms, 12 k-points, further k-points of its own for the field's response): 4.3 min on 16 vCPUs (AMD EPYC).", "pydefect, finite-size charge corrections, 19 runs: 2 to 4 s each on 4 vCPUs, summing to 53 s.", "Its runs, timed or not, include those on the perfect crystal, and the semilocal search for the defect's structures."]}}